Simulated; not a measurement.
{"formula": "La2O2(SO4)", "space_group": "C2/c", "property": "cell", "units": {"volume": "Å³ per atom", "a": "Å", "b": "Å", "c": "Å", "β": "degrees"}, "notes": ["A calculated cell leaves out zero-point and thermal expansion, unless its method names them.", "The starting structure is a calculated one from the Materials Project, with 18 atoms in the primitive cell.", "A method without structure_from relaxed the crystal itself. Its time sums all of its runs on this crystal, with any search of magnetic orders. A method with structure_from starts from that ground state, whose runs its time leaves out, and so does one with relaxed_again_from, which then relaxes the crystal by its own method. Runs on elements and free atoms, which many crystals share, are mostly left out too. Machines differ, so like runs' times can differ severalfold. K-points are counted before symmetry."], "calculated": {"the local density approximation": [{"method": "LDA", "program": "our DFT code", "values": {"volume": 13.05, "a": 14.198, "b": 4.21, "c": 8.218, "β": 106.9}, "vCPU_hours": 0.18, "longest_run": "Our DFT code, LDA single point (18 atoms, 200 k-points): 48 s on 4 vCPUs (Intel Xeon)"}], "GGAs": [{"method": "AM05", "program": "VASP 6.6.1", "values": {"volume": 13.6, "a": 14.352, "b": 4.27, "c": 8.353, "β": 107.07}}, {"method": "BLYP", "program": "our DFT code", "values": {"volume": 14.57, "a": 14.652, "b": 4.375, "c": 8.565, "β": 107.19}, "vCPU_hours": 0.24, "longest_run": "Our DFT code, BLYP single point (18 atoms, 144 k-points): 43 s on 4 vCPUs (Intel Xeon)"}, {"method": "PBE", "program": "our DFT code", "values": {"volume": 14.06, "a": 14.494, "b": 4.321, "c": 8.458, "β": 107.12}, "vCPU_hours": 0.21, "longest_run": "Our DFT code, PBE single point (18 atoms, 144 k-points): 46 s on 4 vCPUs (Intel Xeon)"}, {"method": "PBEsol", "program": "our DFT code", "values": {"volume": 13.48, "a": 14.319, "b": 4.257, "c": 8.323, "β": 107.01}, "vCPU_hours": 0.12, "longest_run": "Our DFT code, PBEsol single point with band energies (18 atoms, 36 k-points, bands at 15 k-points): 26 s on 4 vCPUs (Intel Xeon)"}, {"method": "revPBE", "program": "our DFT code", "values": {"volume": 14.44, "a": 14.604, "b": 4.361, "c": 8.542, "β": 107.18}, "vCPU_hours": 0.23, "longest_run": "Our DFT code, revPBE single point (18 atoms, 144 k-points): 45 s on 4 vCPUs (Intel Xeon)"}, {"method": "RPBE", "program": "our DFT code", "values": {"volume": 14.57, "a": 14.644, "b": 4.376, "c": 8.571, "β": 107.2}, "vCPU_hours": 0.18, "longest_run": "Our DFT code, RPBE single point (18 atoms, 144 k-points): 46 s on 4 vCPUs (Intel Xeon)"}], "GGAs with dispersion forces": [{"method": "BEEF-vdW", "program": "VASP 6.6.1", "values": {"volume": 14.21, "a": 14.526, "b": 4.34, "c": 8.496, "β": 107.19}}, {"method": "optB86b-vdW", "program": "VASP 6.6.1", "values": {"volume": 13.66, "a": 14.362, "b": 4.28, "c": 8.372, "β": 107.07}}, {"method": "optB88-vdW", "program": "VASP 6.6.1", "values": {"volume": 13.8, "a": 14.401, "b": 4.295, "c": 8.405, "β": 107.1}}, {"method": "PBE+D3", "program": "our DFT code", "values": {"volume": 13.73, "a": 14.376, "b": 4.288, "c": 8.388, "β": 107.1}, "vCPU_hours": 0.21, "longest_run": "Our DFT code, PBE+D3 single point (18 atoms, 200 k-points): 50 s on 4 vCPUs (Intel Xeon)"}, {"method": "rev-vdW-DF2", "program": "VASP 6.6.1", "values": {"volume": 13.7, "a": 14.377, "b": 4.283, "c": 8.378, "β": 107.07}}, {"method": "revPBE+D3", "program": "our DFT code", "values": {"volume": 13.77, "a": 14.378, "b": 4.294, "c": 8.401, "β": 107.14}, "vCPU_hours": 0.29, "longest_run": "Our DFT code, revPBE+D3 single point (18 atoms, 144 k-points): 44 s on 4 vCPUs (Intel Xeon)"}, {"method": "rVV10", "program": "VASP 6.6.1", "values": {"volume": 14.03, "a": 14.477, "b": 4.318, "c": 8.455, "β": 107.11}}, {"method": "vdW-DF-cx", "program": "VASP 6.6.1", "values": {"volume": 13.53, "a": 14.322, "b": 4.266, "c": 8.342, "β": 107.05}}, {"method": "vdW-DF2", "program": "VASP 6.6.1", "values": {"volume": 14.66, "a": 14.674, "b": 4.386, "c": 8.585, "β": 107.23}}, {"method": "vdW-DF3-opt2", "program": "VASP 6.6.1", "values": {"volume": 13.62, "a": 14.355, "b": 4.275, "c": 8.36, "β": 107.05}}], "meta-GGAs": [{"method": "LAK", "program": "VASP 6.6.1", "values": {"volume": 14.04, "a": 14.503, "b": 4.315, "c": 8.447, "β": 107.05}}, {"method": "MS2", "program": "VASP 6.6.1", "values": {"volume": 13.61, "a": 14.373, "b": 4.265, "c": 8.356, "β": 107.01}}, {"method": "revTPSS", "program": "VASP 6.6.1", "values": {"volume": 13.76, "a": 14.4, "b": 4.286, "c": 8.393, "β": 107.07}}, {"method": "r²SCAN", "program": "our DFT code", "values": {"volume": 13.77, "a": 14.409, "b": 4.288, "c": 8.389, "β": 107.05}, "vCPU_hours": 0.15, "longest_run": "Our DFT code, r²SCAN single point with band energies (18 atoms, 36 k-points, bands at 35 k-points): 16 s on 4 vCPUs (AMD EPYC)"}, {"method": "r²SCAN", "program": "VASP 6.6.1", "values": {"volume": 13.74, "a": 14.406, "b": 4.284, "c": 8.384, "β": 107.04}}, {"method": "r²SCAN+D3", "program": "our DFT code", "values": {"volume": 13.62, "a": 14.362, "b": 4.273, "c": 8.356, "β": 107.02}, "vCPU_hours": 0.12, "longest_run": "Our DFT code, r²SCAN+D3 single point with band energies (18 atoms, 36 k-points, bands at 20 k-points): 20 s on 4 vCPUs (Intel Xeon)"}, {"method": "r²SCAN+D4", "program": "our DFT code", "values": {"volume": 13.64, "a": 14.37, "b": 4.274, "c": 8.36, "β": 107.03}, "vCPU_hours": 0.14, "longest_run": "Our DFT code, r²SCAN+D4 single point with band energies (18 atoms, 36 k-points, bands at 20 k-points): 21 s on 4 vCPUs (Intel Xeon)"}, {"method": "r²SCAN+rVV10", "program": "our DFT code", "values": {"volume": 13.59, "a": 14.352, "b": 4.27, "c": 8.349, "β": 107.02}, "vCPU_hours": 0.19, "longest_run": "Our DFT code, r²SCAN+rVV10 single point (18 atoms, 36 k-points, spin-polarised): 34 s on 4 vCPUs (Intel Xeon)"}, {"method": "SCAN", "program": "VASP 6.6.1", "values": {"volume": 13.63, "a": 14.371, "b": 4.271, "c": 8.361, "β": 107.04}}], "hybrid functionals": [{"method": "B3LYP", "program": "our DFT code", "values": {"volume": 14.19, "a": 14.537, "b": 4.335, "c": 8.482, "β": 107.16}, "vCPU_hours": 0.85, "longest_run": "Our DFT code, B3LYP relaxation (18 atoms, 16 k-points, 7 steps): 1.8 min on 16 vCPUs (Intel Xeon)"}, {"method": "HSE06", "program": "our DFT code", "values": {"volume": 13.76, "a": 14.401, "b": 4.288, "c": 8.391, "β": 107.09}, "vCPU_hours": 0.63, "longest_run": "Our DFT code, HSE06 relaxation (18 atoms, 16 k-points, 6 steps): 49 s on 16 vCPUs (Intel Xeon)"}, {"method": "HSE06+D3", "program": "our DFT code", "values": {"volume": 13.36, "a": 14.251, "b": 4.251, "c": 8.304, "β": 107.07}, "vCPU_hours": 0.43, "longest_run": "Our DFT code, r²SCAN+rVV10 single point (18 atoms, 36 k-points, spin-polarised): 34 s on 4 vCPUs (Intel Xeon)"}, {"method": "HSEsol", "program": "our DFT code", "values": {"volume": 13.35, "a": 14.282, "b": 4.243, "c": 8.296, "β": 107.02}, "vCPU_hours": 1.3, "longest_run": "Our DFT code, HSEsol relaxation (18 atoms, 16 k-points, 7 steps): 3.3 min on 16 vCPUs (AMD EPYC)"}, {"method": "PBE0", "program": "our DFT code", "values": {"volume": 13.75, "a": 14.398, "b": 4.287, "c": 8.389, "β": 107.09}, "vCPU_hours": 0.75, "longest_run": "Our DFT code, PBE0 relaxation (18 atoms, 16 k-points, 6 steps): 1.7 min on 16 vCPUs (Intel Xeon)"}, {"method": "r²SCAN0", "program": "our DFT code", "values": {"volume": 13.6, "a": 14.354, "b": 4.272, "c": 8.353, "β": 107.05}, "vCPU_hours": 0.5, "longest_run": "Our DFT code, r²SCAN single point with band energies (18 atoms, 36 k-points, bands at 35 k-points): 40 s on 4 vCPUs (Intel Xeon)"}, {"method": "r²SCANh", "program": "our DFT code", "values": {"volume": 13.7, "a": 14.385, "b": 4.282, "c": 8.375, "β": 107.05}, "vCPU_hours": 0.47, "longest_run": "Our DFT code, r²SCAN single point with band energies (18 atoms, 36 k-points, bands at 15 k-points): 29 s on 4 vCPUs (Intel Xeon)"}]}, "without_a_value": [{"methods": ["OFR2 in VASP"], "why": "Our set-up doesn't run it."}]}